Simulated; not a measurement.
{"formula": "MgTa2Ir2", "space_group": "P4/mbm", "property": "Mössbauer parameters", "of": {"nucleus": "193Ir"}, "method": {"name": "r²SCAN", "program": "dft", "known_error": "These runs use's own PAW data, which differ from the ground state's."}, "notes": ["Spin–orbit coupling is left out, which can move the gradients at and beside Ta and Ir. In our tests it moved some heavy elements' by next to nothing, and Bi's in Bi₂Se₃ by over half."], "structure": {"cell": {"a": 7.643, "c": 2.956}, "sites": [["Mg", "2a", 0, 0, 0], ["Ta", "4h", 0.1624, 0.6624, 0.5], ["Ir", "4g", 0.3679, 0.8679, 0]], "relaxed_in": "r²SCAN", "starting_structure": "a calculated one from the Alexandria database"}, "values": {"sites": {"Ir": {"isomer_shift_mm_per_s": 1.53, "quadrupole_splitting_mm_per_s": -1.44, "Vzz_1e21_V_per_m2": -8.76, "asymmetry": 0.65, "Vzz_axis": "at right angles to c (towards a neighbouring Ir)"}}}, "ground_state": {"method": "r²SCAN", "program": "dft", "energy_above_hull_meV_per_atom": 120, "magnetic_order": "none"}, "notes_on_the_results": {"notes": ["The parameters are for atoms at rest. Velocities are for the γ ray of 73 keV. The splitting has the sign of eQVzz, for the ground level's tabulated quadrupole moment Q of +751 mb (Stone, IAEA, INDC(NDS)-0833, 2021).", "By Löwdin's projections in the DFT code, Ir's d orbitals hold 7.97 electrons, and dxy + dx²−y² − (dxz + dyz)/2 − dz² is +0.03, with z along the axis of Vzz. These counts move charge from anions to cations, so they compare only between sites with like neighbours, and to about 0.03 electron. A positive imbalance makes Vzz more positive, but uneven p orbitals, which aren't counted, often outweigh it.", "The isomer shift is against Ir metal, from the density at the nucleus by a straight line that is fitted to the measured shifts of 7 sites. So few sites make the known error itself unsure, and five of them are complex ions, which we calculated in salts of our own choice."]}, "run_times": {"this_property": ["r²SCAN single point with electric field gradients (10 atoms, 2,268 k-points): 3.0 min on 4 vCPUs (Intel Xeon).", "r²SCAN single point with electric field gradients on a coarser k-mesh as a check (10 atoms, 1,078 k-points): 36 s on 4 vCPUs (Intel Xeon).", "r²SCAN single point (10 atoms, 500 k-points): 16 s on 4 vCPUs (AMD EPYC).", "Together these used 15 vCPU-minutes."]}}